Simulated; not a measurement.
{"formula": "GdNi4Si", "space_group": "Cmmm", "property": "magnetic moments under pressure", "method": {"name": "r²SCAN, from cells of slightly less and more volume with the shape and atoms relaxed, at 0 K", "program": "dft", "known_error": "In our tests of r²SCAN on three strongly magnetic metals, the net moment's fall with pressure was within 12% of the measured one in two of them, but three times too small in YFe₂, and in 29 crystals whose d ln m/d ln V was 1 or more, another meta-GGA found no magnetic order in half, and typically differed by a factor of two in the rest."}, "notes": ["The remaining notes are on the crystal's structure and ground state.", "r²SCAN can choose the wrong magnetic order in a metal."], "caution": "The crystal's structure or ground state is in some doubt; see the notes after the results.", "structure": {"cell": {"a": 5.053, "b": 8.139, "c": 3.919}, "sites": [["Gd", "2a", 0, 0, 0], ["Ni", "4f", 0.25, 0.25, 0.5], ["Ni", "4i", 0, 0.3414, 0], ["Si", "2c", 0.5, 0, 0.5]], "relaxed_in": "r²SCAN", "starting_structure": "a calculated one from the Open Quantum Materials Database"}, "values": {"log_moment_slope_with_log_volume": 0.13, "hydrostatic_bulk_modulus_GPa": 164}, "ground_state": {"method": "r²SCAN", "program": "dft", "energy_above_hull_meV_per_atom": 0, "magnetic_order": "ferromagnetic", "kind_of_order_is_decided_in_this_method": false}, "notes_on_the_results": {"notes": ["With 2% less and more volume (steps of 0.02 in ln V), and the shape and atoms relaxed, in the same magnetic order, the pressure changes by +3.44 and −3.14 GPa, which is a bulk modulus of 164 GPa. Each 1% of volume changes a by 0.42%, b by 0.34% and c by 0.24%.", "The integral of the spin density's size, which is 1.25 μB per atom, changes by −0.24% when squeezed and by +0.27% when stretched, so d ln m/d ln V is 0.13. The net moment changes by +0.012 and −0.013 μB per formula unit.", "The remaining notes are on the crystal's structure and ground state.", "The magnetic order is undecided, since the lowest states are too close to rank with confidence."]}, "run_times": {"this_property": ["r²SCAN relaxation in a fixed cell, 6 runs (6 atoms, 1,080 k-points, spin-polarised): from 18 s (1 step) to 31 s (3 steps) on 16 vCPUs (AMD EPYC), summing to 2.5 min."]}}